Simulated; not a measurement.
{"formula": "InAlSeS2", "space_group": "Cmc2_1", "property": "lattice thermal conductivity", "of": {"temperature_K": 600}, "method": {"name": "the phonons' Boltzmann equation with three-phonon, four-phonon and isotope scattering, and wave-like tunnelling between branches, on forces from r²SCAN+rVV10", "program": "The DFT code, phono3py 4.13 and FourPhonon 1.3, with our own scripts for the force constants", "known_error": "In our test of r²SCAN+rVV10 near 300 K on 14 crystals of layers or chains, and none of molecules, it was typically a factor of 1.4 from the measured value, and mostly too high."}, "notes": ["Se and S are ordered here on sites with like surroundings, over which a real sample may mix them at random. The conductivity is the ordered model's. Scattering by disorder is left out, so the disordered alloy's may be several times lower, above all where it mixes unlike masses.", "The conductivity is a mean over directions, for the perfect lattice as it is at 0 K, whether or not that survives to this temperature.", "The force constants were fitted to the forces in 142 randomly displaced supercells, with Born charges found by perturbation theory with r²SCAN.", "Across weak bonds the value is the least sure: in three layered crystals, other random supercells moved it by 11 to 24%, and the ratio of the best direction to the worst by up to 37%.", "The strongest bonds set the cubic forces' share, which says little of a loosely held atom.", "The carriers' medians are weighted by the heat that each mode carries, and that of the free path needn't be the product of the other two. These medians follow whichever modes still carry the heat, so more scattering can raise them.", "The carriers' speed along a direction is only its part that way, and the figures that name no direction are of the mean.", "Branches are counted from the lowest at each wavevector.", "The phonons' mesh has 918 wavevectors, and a listed mode's share of the heat is that of all its equivalent wavevectors together. The modes nearest Γ also stand for the longer waves that the mesh misses, so their shares, and those of the lowest frequencies, depend on the mesh.", "Tunnelling between branches is in the conductivity, and is left out of the shares of the heat and of the medians.", "An element's sites are numbered in the order in which the structure lists them.", "Wavevectors q are in the reciprocal axes of the conventional cell. After ≡ comes the shortest equivalent one.", "The remaining notes are on the crystal's structure and ground state.", "The gap in r²SCAN+rVV10 is typically 20 to 30% too narrow, by our tests."], "caution": "Some of these results are doubtful; see the notes after them.", "values": {"conductivity_W_per_m_K": 2.2, "conductivity_by_axis_W_per_m_K": {"a": 3.2, "b": 0.6, "c": 2.9}, "isotopically_pure_conductivity_W_per_m_K": 2.2, "conductivity_in_100_nm_grains_W_per_m_K": 1.6, "conductivity_by_axis_within_one_100_nm_grain_W_per_m_K": {"a": 2.4, "b": 0.39, "c": 1.9}, "frequency_below_which_heat_is_carried_in_100_nm_grains_cm-1": {"50%": 49, "90%": 141}, "percent_of_heat_by_the_lowest_three_branches_in_100_nm_grains": 63, "lattice_thermal_diffusivity_mm2_per_s": 1.3, "isochoric_heat_capacity_MJ_per_m3_K": 1.72, "heat_carriers": {"median_free_path_nm": 32, "median_speed_km_per_s": 2.2, "median_lifetime_ps": 13, "percent_of_heat_capacity_that_carries_half_the_heat": 0.75}, "heat_carriers_along_the_best_direction": {"median_speed_km_per_s": 1.8, "median_lifetime_ps": 7.6, "percent_of_heat_capacity_that_carries_half_the_heat": 0.96}, "heat_carriers_along_the_worst_direction": {"median_speed_km_per_s": 1.5, "median_lifetime_ps": 33, "percent_of_heat_capacity_that_carries_half_the_heat": 0.1}, "frequency_below_which_heat_is_carried_cm-1": {"50%": 38, "90%": 116}, "percent_of_heat_by_frequency_cm-1": {"0 to 25": 18, "25 to 50": 47, "50 to 75": 15, "75 to 100": 6, "100 to 125": 7, "125 to 150": 2, "150 to 175": 0, "175 to 200": 1, "200 to 225": 0, "225 to 250": 0, "over 250": 5}, "percent_of_heat_by_branch": {"1": 20, "2": 25, "3": 29, "4": 5, "5": 3, "6": 1, "7 to 30": 17}, "modes_that_carry_the_most_heat": [{"branch": 3, "at": "q = (0, 0, 1/9)", "equivalent_wavevectors": 2, "frequency_cm-1": 33, "speed_km_per_s": 5.3, "lifetime_ps": 43, "percent_of_heat": 4.5}, {"branch": 3, "at": "q = (0, 1/3, 1/9)", "equivalent_wavevectors": 4, "frequency_cm-1": 34, "speed_km_per_s": 4.9, "lifetime_ps": 28, "percent_of_heat": 4.0}, {"branch": 2, "at": "q = (1/17, 1/3, 1/9)", "equivalent_wavevectors": 8, "frequency_cm-1": 26, "speed_km_per_s": 2.9, "lifetime_ps": 33, "percent_of_heat": 2.8}, {"branch": 3, "at": "q = (1/17, 1/3, 0)", "equivalent_wavevectors": 4, "frequency_cm-1": 29, "speed_km_per_s": 4.3, "lifetime_ps": 26, "percent_of_heat": 2.7}, {"branch": 3, "at": "q = (1/17, 0, 0)", "equivalent_wavevectors": 2, "frequency_cm-1": 26, "speed_km_per_s": 4.9, "lifetime_ps": 36, "percent_of_heat": 2.6}, {"branch": 3, "at": "q = (1/17, 1/3, 1/9)", "equivalent_wavevectors": 8, "frequency_cm-1": 40, "speed_km_per_s": 4.2, "lifetime_ps": 13, "percent_of_heat": 2.5}, {"branch": 3, "at": "q = (1/17, 0, 1/9)", "equivalent_wavevectors": 4, "frequency_cm-1": 38, "speed_km_per_s": 4.6, "lifetime_ps": 16, "percent_of_heat": 2.0}, {"branch": 2, "at": "q = (1/17, 0, 1/9)", "equivalent_wavevectors": 4, "frequency_cm-1": 25, "speed_km_per_s": 3.0, "lifetime_ps": 35, "percent_of_heat": 1.9}], "heat_capacity_weighted_anharmonic_linewidth_percent_of_frequency": 4.1, "cubic_forces_at_classical_thermal_displacements_percent_of_harmonic": 25, "four_phonon_percent_of_heat_carrying_phonons_scattering": 12, "tunnelling_percent_of_conductivity": 6}, "structure": {"cell": {"a": 3.845, "b": 19.583, "c": 6.201}, "sites": [["In", "4a", 0, 0.1683, 0], ["Al", "4a", 0, 0.3818, 0.0573], ["Se", "4a", 0, 0.0615, 0.7065], ["S", "4a", 0, 0.2799, 0.2392], ["S", "4a", 0, 0.3895, 0.7003]], "relaxed_in": "r²SCAN+rVV10", "starting_structure": "a calculated one, made by putting other elements into a structure from the Materials Project or the Crystallography Open Database and relaxing it with the learned potential PET-OMat"}, "ground_state": {"method": "r²SCAN+rVV10", "program": "dft", "energy_above_hull_meV_per_atom": 29, "magnetic_order": "none"}, "notes_on_the_results": {"notes": ["The conductivity would be 15% higher without four-phonon scattering, and 1% lower in the relaxation-time approximation.", "Our own correction for the longest sound waves, which phono3py's mesh samples poorly, gives 13% of the conductivity.", "The grains' walls are taken to scatter every phonon. The conductivity in grains includes 0.13 W/(m K) of tunnelling, which was calculated again with the walls' scattering added to the modes' widths. The values by axis within one grain include tunnelling.", "Tunnelling isn't calculated again for the mean values without four-phonon scattering and with one isotope of each element, but is held at 0.13 W/(m K).", "By the fitted force constants, the lowest optical mode at Γ is 42 cm⁻¹, moving the atoms mostly along a, with 55% of its kinetic energy on In, 21% on Se and 16% on S (12% on S2); and the lowest mode of the waves that double the cell, at the zone-boundary point q = (1, 0, 0) ≡ (0, 1, 0), is 20 cm⁻¹, moving the atoms mostly along c, with 43% of its kinetic energy on In, 24% on Se and 23% on S (12% on S1 and 11% on S2). Under 40 cm⁻¹ the fit can be off by tens of cm⁻¹, and can hide a weak instability. A mode can be low because its atoms are heavy, so these shares needn't show which atom is held most loosely.", "At 600 K its phonons are strongly damped. Heat then also shifts their frequencies, which is left out, and can change the value by a third or more.", "A separate calculation of its harmonic spectrum, by frozen waves, found no imaginary mode at its own wavevectors."]}, "run_times": {"this_property": ["Drawing of randomly displaced supercells: 2 s on 4 vCPUs (AMD EPYC).", "r²SCAN+rVV10 single point, 146 runs: from 5 s (30 atoms, 12 k-points) to 28 s (50 atoms, 24 k-points) on 16 vCPUs, summing to 27 min.", "r²SCAN DFPT permittivity and Born charges with their ground state (10 atoms, 60 k-points, further k-points of its own for the field's response): 23 s on 16 vCPUs (AMD EPYC).", "phono3py and FourPhonon, phonon Boltzmann transport with three-phonon scattering and randomly sampled four-phonon processes, after a fit of force constants to given forces (10 atoms, 918 three-phonon q-points): 3.6 min on 16 vCPUs (Intel Xeon).", "Together these used 8.2 vCPU-hours."]}}